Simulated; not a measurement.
{"material": "amorphous SiO₂/largely crystalline HfO₂ with an oxide layer of 50% Cs and 50% Sc", "family": "dipole layers between amorphous silica and largely crystalline hafnia", "design": {"dopant": "Cs", "codopant": "Sc", "share": 50}, "added_cations_1e14_per_cm2": {"Cs": 3.63, "Sc": 3.63}, "method": "Learned potentials made this structure. NEP89 quenched the two films, and PET-MAD relaxed them, and then, with every mass set to 25 u, melted the middle of the stack at 5000 K, held it at 3200 K for 4.5 ps, cooled it to 1400 K in 9 ps and then to 100 K, and relaxed it. r²SCAN at 500 eV (PAW, Γ point, dipole correction) then relaxed it for up to 12 steps, towards 0.12 eV/Å. Atoms tagged 0 stayed where the potentials put them, and those tagged 2 moved as one body. The undoped stacks' and crystalline oxides' values were calculated beforehand in the DFT code, with the same PAW files. A threshold shift is the vacuum step of a blank, which is the same stack with a layer of HfO₂, less this stack's.", "check_against_measurements": "This method missed its check: for six elements, differences between mean shifts were 0.32 V off, where 0.25 was allowed and predicting no change gives 0.44. That supports a large change's direction, and not its size. The other quantities are unchecked. No measured shift was compared for Cs. Measured with Sc alone, in other stacks: −0.05 V for a whole film of its oxide, with fixed charge taken out (Adachi et al., ECS Transactions 11(4), 157, 2007).", "limits": "There is no silicon channel, gate metal or fixed charge, and the layer was put at the interface by hand. The potentials have no explicit long-range electrostatics. PET-MAD's energies favour large dipoles more than r²SCAN's do, so it probably exaggerates differences between layers. The slab's free faces can set its gap. The melt's height is fixed by an assumed volume for each oxide, which the added thickness mostly repeats.", "note": "This is one small glass. Its step scatters from glass to glass by 0.6 to 1.2 V, depending on the layer, so only the mean of many is a prediction. A state's shares are as the DFT code divides it among the atoms, and another division would give other shares.", "zero_of_the_shifts": "The blank only adds HfO₂ to HfO₂, which should shift nothing, yet its vacuum step lies 0.26 ± 0.05 V from that of the stack with no layer, for an unknown cause. So the zero of these shifts is unsure by about that much, and those from the blank were mostly more negative than the measured ones.", "threshold_shift_of_all_cells_V": {"mean": -1.004, "standard_error": 0.094, "cells": 127, "mean_from_the_stack_with_no_layer": -0.738}, "r2SCAN": {"vacuum_step_hafnia_less_silica_eV": -0.863, "slab_gap_eV": 3.982, "highest_filled_state_shares": {"Si": 0.06, "O": 0.93, "Hf": 0.0, "Sc": 0.0, "Cs": 0.01}, "lowest_empty_state_shares": {"Si": 0.01, "O": 0.45, "Hf": 0.53, "Sc": 0.01, "Cs": 0.01}, "threshold_shift_V": -1.07, "largest_force_left_eV_per_angstrom": 0.079, "dopants": {"Cs": {"effective_coordination_number": 7.92, "oxygen_bond_angstrom": 3.241, "share_of_its_oxygens_on_Si": 0.73, "share_of_its_oxygens_on_Hf": 0.24}, "Sc": {"effective_coordination_number": 3.94, "oxygen_bond_angstrom": 1.99, "share_of_its_oxygens_on_Si": 0.54, "share_of_its_oxygens_on_Hf": 0.38}}, "Si_O_Si_bridges": 43, "oxygens_on_one_Si": 10, "O_O_bonds": 0}, "structure_from_the_learned_potentials": {"cell_angstrom": [10.5, 10.5, 30.0], "elements": "Si O O O O Si Si O O O Si O Si O O Si Si O Si Si O O O O O O O Si O O Si O O O O O O O Si O Si Si O O Si O Si O O O O Si O O O O Si O O O Si O O Si O O Si O O Si Si Si O Hf Hf O O O O O O O O Hf O Hf O O O O O Hf O Hf O Hf O O O O O Hf Hf O O Hf Hf O O O O O Hf Hf O O O O Hf Hf O O O O Hf Hf O O O O Hf Hf O O Hf Hf O Hf Hf O O O Hf O Sc Sc Cs O O Sc O Cs O O O Cs Cs O Sc O", "tags": "0000010110110111001010101011001011000011011001010110110111100001101001002212221211111122212121211221211122121112221111221221121112222221122122111111111111111111", "positions_angstrom": [[2.89, 8.423, 5.964], [7.888, 6.806, 6.312], [8.286, 2.009, 7.29], [9.665, 8.575, 5.816], [4.387, 8.602, 5.388], [10.477, 4.303, 17.284], [6.776, 9.222, 8.845], [4.256, 3.445, 9.909], [10.476, 4.188, 12.452], [8.072, 8.752, 7.981], [10.421, 9.5, 12.352], [0.105, 5.813, 10.463], [1.938, 3.24, 7.031], [7.775, 0.043, 9.54], [8.138, 6.152, 13.289], [9.034, 5.712, 10.089], [1.843, 8.073, 8.505], [3.144, 2.26, 6.551], [8.054, 7.402, 12.307], [1.388, 6.0, 6.506], [6.066, 1.977, 10.806], [4.971, 0.527, 5.799], [1.444, 8.865, 12.394], [1.742, 9.541, 5.606], [8.436, 4.364, 10.793], [8.966, 5.626, 8.5], [8.209, 6.947, 10.728], [9.177, 3.343, 11.812], [0.643, 9.047, 7.964], [0.4, 2.81, 6.727], [9.259, 0.647, 9.994], [2.182, 4.626, 6.268], [3.968, 7.91, 11.853], [1.236, 3.252, 17.249], [7.006, 9.18, 5.554], [5.868, 2.868, 6.243], [1.496, 6.551, 8.037], [10.315, 5.756, 6.208], [2.358, 7.757, 11.586], [5.961, 8.532, 10.035], [8.16, 8.385, 6.387], [5.993, 1.04, 12.193], [5.445, 1.856, 13.467], [10.125, 0.452, 6.336], [8.85, 5.644, 6.877], [9.314, 1.953, 11.01], [0.329, 9.528, 6.426], [2.042, 8.269, 10.072], [4.987, 1.571, 8.302], [2.053, 3.946, 11.084], [1.861, 6.329, 12.259], [9.874, 1.693, 7.308], [10.131, 10.031, 10.805], [5.009, 10.258, 11.8], [2.157, 7.042, 5.528], [6.546, 8.043, 12.469], [5.372, 8.699, 11.553], [3.277, 5.87, 9.794], [9.288, 8.373, 12.673], [5.635, 9.435, 7.718], [4.702, 1.822, 6.71], [6.578, 3.609, 8.604], [3.113, 8.473, 7.581], [1.038, 5.095, 11.577], [10.287, 0.156, 13.438], [1.97, 3.516, 8.616], [2.918, 4.368, 9.718], [10.328, 1.296, 8.793], [8.047, 4.34, 6.413], [5.539, 2.632, 9.427], [7.188, 3.207, 7.135], [5.518, 9.542, 6.105], [3.473, 2.177, 22.784], [10.472, 0.706, 24.177], [1.632, 7.267, 18.622], [6.968, 2.176, 22.788], [5.218, 4.664, 24.554], [5.223, 7.105, 24.605], [3.362, 1.226, 19.183], [5.224, 9.913, 24.55], [3.402, 5.982, 18.743], [4.85, 7.689, 16.911], [8.716, 0.637, 20.773], [3.456, 9.14, 16.782], [9.08, 3.43, 20.91], [5.255, 7.349, 18.825], [10.469, 4.704, 22.597], [10.467, 7.428, 22.792], [10.478, 9.955, 22.593], [1.721, 3.746, 20.82], [1.725, 9.91, 24.548], [3.634, 10.011, 20.505], [3.47, 4.705, 22.598], [3.354, 5.06, 20.53], [10.47, 2.179, 22.791], [6.986, 5.162, 20.454], [0.159, 8.542, 18.924], [3.471, 7.425, 22.794], [8.718, 4.664, 24.552], [8.75, 5.988, 20.49], [6.975, 7.423, 22.785], [0.021, 5.08, 20.556], [10.3, 9.784, 20.439], [1.608, 6.363, 20.614], [1.725, 1.852, 24.6], [3.473, 0.706, 24.175], [5.345, 2.129, 19.278], [8.717, 7.108, 24.612], [7.622, 0.967, 15.5], [7.072, 0.974, 18.902], [6.715, 8.682, 18.9], [3.477, 9.95, 22.593], [6.971, 5.958, 24.181], [8.719, 3.294, 23.079], [4.802, 3.511, 20.685], [10.15, 4.925, 15.844], [2.012, 7.685, 16.729], [7.018, 3.412, 19.407], [6.97, 0.708, 24.179], [8.72, 8.544, 23.076], [5.323, 0.701, 20.711], [1.718, 4.66, 24.553], [8.725, 9.917, 24.544], [1.75, 9.333, 20.964], [8.709, 2.107, 19.457], [1.72, 8.541, 23.076], [4.652, 10.464, 15.944], [1.954, 0.097, 16.88], [5.134, 8.716, 20.927], [5.218, 1.857, 24.607], [5.22, 3.296, 23.079], [5.224, 8.542, 23.078], [1.714, 7.102, 24.606], [6.971, 9.954, 22.596], [10.466, 5.956, 24.182], [6.999, 9.921, 20.413], [0.392, 5.457, 18.416], [1.721, 3.294, 23.077], [3.468, 5.956, 24.184], [9.138, 3.516, 17.858], [8.719, 1.856, 24.606], [6.972, 4.701, 22.597], [1.697, 1.499, 18.093], [7.101, 4.416, 15.488], [8.566, 1.067, 13.839], [5.747, 1.481, 15.527], [3.277, 5.255, 15.779], [5.435, 2.76, 17.282], [0.07, 1.042, 19.121], [8.688, 4.712, 14.492], [8.685, 8.705, 20.994], [8.516, 8.636, 16.586], [6.592, 5.797, 18.448], [7.424, 0.374, 12.45], [8.441, 3.053, 13.222], [5.414, 4.884, 12.356], [2.394, 0.934, 10.548], [5.223, 6.119, 20.646], [6.999, 4.144, 17.38], [3.394, 8.775, 18.837]]}, "structure_after_r2SCAN": {"cell_angstrom": [10.5, 10.5, 30.0], "elements": "Si O O O O Si Si O O O Si O Si O O Si Si O Si Si O O O O O O O Si O O Si O O O O O O O Si O Si Si O O Si O Si O O O O Si O O O O Si O O O Si O O Si O O Si O O Si Si Si O Hf Hf O O O O O O O O Hf O Hf O O O O O Hf O Hf O Hf O O O O O Hf Hf O O Hf Hf O O O O O Hf Hf O O O O Hf Hf O O O O Hf Hf O O O O Hf Hf O O Hf Hf O Hf Hf O O O Hf O Sc Sc Cs O O Sc O Cs O O O Cs Cs O Sc O", "tags": "0000010110110111001010101011001011000011011001010110110111100001101001002212221211111122212121211221211122121112221111221221121112222221122122111111111111111111", "positions_angstrom": [[2.89, 8.423, 5.964], [7.888, 6.806, 6.312], [8.286, 2.009, 7.29], [9.665, 8.575, 5.816], [4.387, 8.602, 5.388], [10.203, 4.118, 17.093], [6.776, 9.222, 8.845], [4.237, 3.422, 9.919], [10.443, 4.172, 12.386], [8.072, 8.752, 7.981], [10.341, 9.557, 12.352], [0.069, 5.878, 10.466], [1.938, 3.24, 7.031], [7.744, 0.045, 9.532], [8.059, 6.199, 13.211], [9.0, 5.768, 10.082], [1.843, 8.073, 8.505], [3.144, 2.26, 6.551], [7.99, 7.468, 12.262], [1.388, 6.0, 6.506], [6.096, 2.012, 10.788], [4.971, 0.527, 5.799], [1.357, 8.901, 12.405], [1.742, 9.541, 5.606], [8.393, 4.425, 10.78], [8.966, 5.626, 8.5], [8.185, 7.029, 10.684], [9.121, 3.362, 11.762], [0.643, 9.047, 7.964], [0.4, 2.81, 6.727], [9.231, 0.659, 9.97], [2.182, 4.626, 6.268], [3.904, 7.971, 11.851], [0.945, 3.054, 17.049], [7.006, 9.18, 5.554], [5.868, 2.868, 6.243], [1.496, 6.551, 8.037], [10.315, 5.756, 6.208], [2.292, 7.815, 11.606], [5.929, 8.515, 10.006], [8.16, 8.385, 6.387], [5.951, 1.059, 12.142], [5.296, 1.838, 13.385], [10.125, 0.452, 6.336], [8.85, 5.644, 6.877], [9.251, 1.988, 10.943], [0.329, 9.528, 6.426], [2.005, 8.268, 10.075], [4.987, 1.571, 8.302], [2.052, 4.028, 11.062], [1.826, 6.363, 12.242], [9.874, 1.693, 7.308], [10.093, 10.053, 10.793], [4.977, 10.296, 11.69], [2.157, 7.042, 5.528], [6.482, 8.096, 12.443], [5.317, 8.728, 11.505], [3.352, 5.869, 9.705], [9.194, 8.453, 12.679], [5.635, 9.435, 7.718], [4.702, 1.822, 6.71], [6.578, 3.609, 8.604], [3.113, 8.473, 7.581], [0.995, 5.132, 11.558], [10.226, 0.25, 13.395], [1.97, 3.516, 8.616], [2.932, 4.38, 9.688], [10.328, 1.296, 8.793], [8.047, 4.34, 6.413], [5.532, 2.639, 9.418], [7.188, 3.207, 7.135], [5.518, 9.542, 6.105], [3.116, 2.012, 22.541], [10.115, 0.542, 23.934], [1.295, 7.105, 18.396], [6.612, 2.012, 22.545], [4.861, 4.499, 24.311], [4.867, 6.94, 24.362], [3.018, 1.051, 18.955], [4.868, 9.749, 24.307], [3.06, 5.815, 18.519], [4.54, 7.487, 16.69], [8.369, 0.473, 20.543], [3.148, 8.926, 16.524], [8.742, 3.25, 20.656], [4.9, 7.179, 18.631], [10.113, 4.54, 22.354], [10.11, 7.263, 22.548], [10.121, 9.791, 22.35], [1.369, 3.572, 20.583], [1.368, 9.746, 24.305], [3.284, 9.848, 20.269], [3.113, 4.54, 22.355], [2.994, 4.902, 20.308], [10.114, 2.014, 22.548], [6.623, 4.968, 20.226], [-0.215, 8.345, 18.667], [3.114, 7.261, 22.551], [8.362, 4.499, 24.309], [8.381, 5.804, 20.24], [6.618, 7.259, 22.542], [-0.342, 4.915, 20.331], [9.945, 9.593, 20.185], [1.26, 6.195, 20.392], [1.368, 1.688, 24.357], [3.116, 0.542, 23.932], [5.003, 1.95, 19.056], [8.36, 6.944, 24.369], [7.408, 0.928, 15.445], [6.724, 0.789, 18.663], [6.371, 8.501, 18.674], [3.12, 9.786, 22.35], [6.614, 5.793, 23.938], [8.362, 3.129, 22.836], [4.47, 3.353, 20.436], [9.977, 4.788, 15.659], [1.698, 7.492, 16.504], [6.688, 3.217, 19.167], [6.613, 0.544, 23.936], [8.363, 8.379, 22.833], [4.978, 0.538, 20.482], [1.361, 4.496, 24.31], [8.368, 9.752, 24.302], [1.4, 9.138, 20.695], [8.373, 1.912, 19.212], [1.363, 8.377, 22.833], [4.39, 10.235, 15.68], [1.676, -0.072, 16.63], [4.771, 8.553, 20.677], [4.862, 1.692, 24.364], [4.863, 3.132, 22.836], [4.867, 8.377, 22.835], [1.358, 6.938, 24.363], [6.614, 9.789, 22.353], [10.109, 5.792, 23.939], [6.652, 9.755, 20.174], [0.085, 5.272, 18.215], [1.365, 3.13, 22.834], [3.111, 5.791, 23.941], [8.838, 3.348, 17.614], [8.362, 1.692, 24.363], [6.615, 4.537, 22.354], [1.36, 1.29, 17.863], [6.843, 4.449, 15.32], [8.475, 1.105, 13.876], [5.482, 1.28, 15.397], [3.046, 5.013, 15.653], [5.11, 2.59, 17.043], [-0.281, 0.816, 18.865], [8.47, 4.717, 14.398], [8.331, 8.538, 20.746], [8.031, 8.374, 16.369], [6.224, 5.608, 18.24], [7.375, 0.404, 12.455], [8.344, 3.066, 13.148], [5.29, 4.923, 12.384], [2.328, 1.038, 10.789], [4.869, 5.959, 20.44], [6.676, 3.979, 17.172], [3.071, 8.617, 18.584]]}, "run_times": ["melt and quench of 2 cells with the learned potential PET-MAD, 64 runs (160 atoms): 2,066 to 4,854 s each on 4 vCPUs (AMD EPYC, Intel Xeon).", "r²SCAN relaxation, 127 runs (160 atoms): 124 to 1,353 s each on 16 vCPUs (AMD EPYC, Intel Xeon).", "HSE06 single point, 4 runs (160 atoms): 469 to 1,361 s each on 16 vCPUs (AMD EPYC, Intel Xeon)."]}